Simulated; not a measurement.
{"material": "amorphous Zr₆₂Cu₃₈", "nominal_atomic_percent": {"Cu": 38.0, "Zr": 62.0}, "how_its_cells_were_made": "The learned potential PET-MAD-S 1.6 cooled 6 melts of about 100 atoms (starting temperature 1700 to 1900 K) at 13 to 15 K/ps, with its pressure corrected to DFT's, to 45% of their starting temperature, and then to 300 K in a few ps. VASP, in r²SCAN at one k-point, without spin, then relaxed each glass's atoms and volume at 0 K. So fast a quench leaves more disorder than a real glass has, and the composition may really crystallise or unmix.", "cell": "Number 6 of 6. One cell's values scatter about the glass's.", "atoms_in_the_cell": {"Cu": 38, "Zr": 62}, "structure": {"method": "A learned potential's quench, relaxed in r²SCAN by VASP.", "cubic_cell_side_angstrom": 12.329, "positions_angstrom": {"Cu": [[5.86, 1.0, 3.54], [2.25, 0.04, 7.22], [7.57, 9.71, 7.48], [6.95, 8.16, 4.01], [4.4, 5.57, 6.19], [9.07, 0.72, 11.57], [8.52, 7.83, 0.71], [10.7, 8.99, 12.15], [5.92, 11.48, 8.43], [7.15, 2.56, 5.2], [0.93, 10.41, 11.77], [7.91, 3.28, 12.02], [10.54, 10.79, 10.48], [2.74, 3.95, 5.47], [10.92, 6.69, 4.28], [4.05, 11.67, 3.74], [8.67, 4.05, 9.72], [4.91, 3.22, 4.64], [11.14, 11.73, 3.63], [9.22, 10.71, 5.46], [4.94, 5.95, 8.63], [10.03, 6.96, 8.65], [10.74, 7.62, 1.92], [3.62, 7.26, 1.33], [8.85, 5.13, 1.21], [2.21, 5.15, 1.21], [10.0, 5.48, 6.4], [6.16, 4.09, 9.89], [2.84, 2.45, 7.42], [3.74, 3.77, 9.52], [8.17, 11.28, 9.6], [4.5, 12.3, 1.39], [4.66, 4.69, 1.07], [1.62, 3.83, 3.25], [9.83, 12.04, 1.62], [2.89, 8.31, 11.3], [8.79, 6.67, 3.15], [2.91, 3.49, 11.81]], "Zr": [[8.6, 8.59, 9.99], [12.12, 7.23, 7.17], [2.04, 4.98, 7.87], [1.03, 9.89, 7.38], [1.75, 10.5, 4.38], [2.92, 7.81, 8.58], [10.76, 3.19, 11.24], [7.2, 0.78, 1.23], [0.84, 2.79, 0.87], [11.3, 4.56, 8.7], [1.34, 0.16, 2.22], [11.43, 9.24, 4.87], [2.59, 0.47, 11.83], [7.62, 6.0, 8.12], [7.26, 5.98, 11.32], [8.03, 0.17, 7.08], [1.22, 7.49, 3.2], [0.89, 5.43, 10.78], [5.64, 8.58, 12.17], [8.89, 7.84, 5.88], [10.35, 6.39, 11.48], [9.02, 9.62, 2.96], [6.5, 10.77, 5.01], [11.51, 12.25, 6.21], [0.06, 8.57, 10.0], [4.05, 5.97, 11.19], [5.07, 0.85, 6.13], [12.23, 2.52, 6.92], [3.75, 2.35, 2.26], [5.7, 7.8, 6.49], [10.25, 0.99, 9.0], [8.93, 3.11, 7.08], [3.82, 5.52, 3.52], [12.08, 9.93, 1.88], [9.51, 4.08, 4.06], [6.38, 6.61, 1.95], [7.34, 1.68, 9.69], [11.73, 0.31, 12.13], [11.76, 2.14, 3.79], [2.47, 7.48, 5.76], [6.78, 3.52, 2.44], [3.12, 10.5, 9.89], [11.61, 5.07, 2.01], [0.92, 7.41, 0.39], [2.96, 9.98, 1.25], [8.7, 0.76, 4.01], [5.69, 8.84, 9.35], [4.21, 1.04, 9.18], [5.72, 11.61, 11.3], [6.28, 10.31, 2.08], [5.53, 3.48, 7.4], [4.04, 10.27, 6.79], [5.28, 2.44, 11.86], [2.16, 1.43, 4.98], [9.85, 2.51, 1.53], [6.94, 5.39, 4.99], [0.24, 4.94, 5.26], [0.48, 11.95, 9.21], [10.37, 10.01, 7.86], [4.3, 8.65, 3.78], [1.24, 2.54, 9.85], [8.44, 10.45, 12.3]]}}, "density": {"method": "The volume that VASP's r²SCAN gave after the learned potential's quench.", "known_error": "Against 31 measured amorphous metals it was 3% high on average, and its root-mean-square error in a change was 9%.", "g_per_cm3": 7.15}, "resistivity": {"method": "Calculated by the Kubo–Greenwood formula, in r²SCAN without spin, by our plane-wave PAW DFT code, at 500 eV on a shifted 3×3×3 mesh. The formula's delta function is broadened to a half-width of 0.1 eV at 1/e of its height. The conductivity is averaged over the axes. The structure is VASP's relaxed one, with no thermal motion, so the temperature enters only by the Fermi function. Spin–orbit coupling, localisation beyond the cell, and a real sample's impurities, voids and surfaces are left out.", "known_error": "It narrowly missed our bar on 93 measured amorphous metals with under 40% of Mn, Fe and Co. It was about 10% low on average, and the root-mean-square error of the logarithm was 26% (32% among films), against 53% for one constant. By a split made afterwards, the 71 that are based on transition metals give 21% against 28%, with 83% of clearly different pairs in the right order, where our bar is 85%. All ten that measure over 300 µΩ cm came out at 0.4 to 0.7 of that. Only one of the 93 held nitrogen, and none was a boride or phosphide of an early transition metal.", "cautions": ["Some of these results are doubtful; see the notes after them."], "at_300_k_microohm_cm": 162.0, "at_other_broadenings_microohm_cm": {"0.05 eV": 163.0, "0.2 eV": 155.0, "0.4 eV": 151.0}, "notes_on_the_results": {"cautions": ["In this cell, the program found no broadening at which the conductivity is level at 300 K.", "Among the checked alloys that were calculated at 100 to 200 µΩ cm, one constant did as well as this method (22%), so a small difference from another such alloy may not be real."]}}, "density_of_states": {"method": "Our sums over the same levels, in r²SCAN without spin, by our plane-wave PAW DFT code, each broadened by exp(−x²/s²) with s = 0.15 eV, and counting both spins.", "known_error": "It wasn't checked against measurements. A measured Sommerfeld coefficient is larger than the bare one, by the electrons' coupling to vibrations and spins.", "at_the_fermi_level_per_ev_and_atom": 0.9}, "run_times": ["r²SCAN ground state and Kubo–Greenwood sums in our DFT code (100 atoms): 367 s on 16 vCPUs (AMD EPYC)."]}